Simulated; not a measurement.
{"material": "amorphous Al₀.₆Ge₀.₄O₁.₇ on GaN", "family": "amorphous insulators on GaN and silicon carbide", "design": {"channel": "GaN", "host": "Al", "guest": "Ge", "share": 0.4, "nitrogen": 0}, "what": "one periodic stack of amorphous Al₀.₆Ge₀.₄O₁.₇ and GaN(0001), with two interfaces", "formula": "Al28Ga120Ge19H18N120O89", "method": "Quenched from the melt with the learned potential PET-MAD, and partly relaxed in r²SCAN with the channel's inner planes held. The barriers use this stack's line-up, HSE06 edges for the channel, and dielectric-dependent PBE0 edges for the vibrating glass. The channel is two mirrored halves, whose backs are capped with hydrogen and face each other across a gap.", "check_against_measurements": {"summary": "Barriers for holes were compared with 18 photoemission values from three groups, mostly of simple oxides on GaN. A change of insulator within one group's values was 0.63 eV off, against 1.03 eV for predicting no change, but among the metal oxides alone it was hardly better than predicting no change. Barriers for electrons failed the same check (1.6 eV off, no better than no change), and oxynitrides, the interface's own dipole and the other properties are unchecked.", "properties": {"barrier for holes": {"bar": "missed, with an error in a change of 0.63 eV, where 0.5 was allowed and predicting no change gives 1.03", "least_change_taken_as_resolved": "0.65 eV"}}, "failed": {"barrier for electrons": "an error in a change of 1.63 eV, against a bar of 0.50 and 1.60 for predicting no change"}}, "known_limit": "Against 12 measured cases on GaN and SiC, ten of this method's conduction edges were within about 0.8 eV, as often high as low. MgO's was about 3 eV too low, and that of an oxide of Al and Ti 1.5 eV too high. So a change in the barrier for electrons between insulators was no better than predicting none.", "caveats": ["By our own rule, a cell is partly crystallised if its cations' strongest Bragg peak is over half a perfect crystal's. Glassy ones have 0.15 to 0.4 of it, and some lie between.", "The hybrid's gaps of these glasses can miss those of real films by about 2 eV either way. Silica's is 9.9 eV against a measured 8.9 (Afanas'ev and Stesmans, 2000), and MgO's barriers on GaN are 2.3 eV for holes and 0.1 for electrons, against a measured 1.2 and 2.8 (Supardan and colleagues, 2019)."], "against_photoemission": "This very pair wasn't compared. In the check's Al₂O₃ on GaN, the insulator's conduction edge over the channel's valence edge is 0.13 eV above the median of 3 series of measurements (whose values span 0.8 eV), and the barrier for holes is within 0.1 eV of the median of 2 series of measurements (whose values span 0.8 eV). In the check's Al₀.₆₄Ti₀.₃₆O₁.₆₈ on GaN, the insulator's conduction edge over the channel's valence edge is 1.55 eV above one group's measured value, and the barrier for holes is 0.66 eV above one group's measured value. This design may miss by another amount.", "quench_ps": 13.8, "partly_crystallised": false, "strongest_bragg_peak_of_the_cations": 0.23, "barriers_ev": {"electrons": 2.44, "holes": 1.178}, "r2scan_gap_at_one_k_point_ev": 1.644, "largest_force_left_ev_angstrom": 0.129, "structure_from_learned_potential": {"lattice_angstrom": [[9.567, 5.524, 0.0], [-9.567, 5.524, 0.0], [0.0, 0.0, 48.184]], "sites_fractional": [["Ga", 0.0016, 0.4992, 0.5818], ["Ga", 0.1695, 0.8391, 0.5827], ["Ga", 0.9938, 0.9963, 0.5808], ["Ga", 0.1688, 0.3342, 0.5816], ["Ga", 0.3351, 0.664, 0.5793], ["Ga", 0.3343, 0.1692, 0.5819], ["Ga", 0.498, 0.5028, 0.5818], ["Ga", 0.6648, 0.8372, 0.5825], ["Ga", 0.5002, 0.9987, 0.5823], ["Ga", 0.6722, 0.3411, 0.5793], ["Ga", 0.8418, 0.6725, 0.584], ["Ga", 0.8413, 0.1723, 0.5826], ["N", 0.1678, 0.6698, 0.5702], ["N", 0.3358, 0.0035, 0.5689], ["N", 0.1641, 0.1639, 0.5697], ["N", 0.3333, 0.4965, 0.5669], ["N", 0.5003, 0.8343, 0.5675], ["N", 0.501, 0.3365, 0.5682], ["N", 0.6708, 0.67, 0.5713], ["N", 0.8304, 0.0019, 0.5681], ["N", 0.6698, 0.169, 0.5705], ["N", 0.8403, 0.5072, 0.568], ["N", 0.0035, 0.8347, 0.5683], ["N", 0.0039, 0.3362, 0.568], ["Ga", 0.1664, 0.6672, 0.5287], ["Ga", 0.3336, 0.0003, 0.5285], ["Ga", 0.1663, 0.1662, 0.5286], ["Ga", 0.3333, 0.499, 0.5274], ["Ga", 0.5007, 0.8339, 0.5278], ["Ga", 0.4996, 0.3338, 0.5281], ["Ga", 0.6678, 0.6673, 0.5293], ["Ga", 0.8326, 0.0002, 0.5282], ["Ga", 0.6672, 0.1663, 0.5288], ["Ga", 0.8349, 0.5019, 0.528], ["Ga", 0.0003, 0.8329, 0.5283], ["Ga", 0.0004, 0.3335, 0.528], ["N", 0.0, 0.5, 0.5151], ["N", 0.1667, 0.8333, 0.5151], ["N", 0.0, 0.0, 0.5151], ["N", 0.1667, 0.3333, 0.5151], ["N", 0.3333, 0.6667, 0.5151], ["N", 0.3333, 0.1667, 0.5151], ["N", 0.5, 0.5, 0.5151], ["N", 0.6667, 0.8333, 0.5151], ["N", 0.5, 0.0, 0.5151], ["N", 0.6667, 0.3333, 0.5151], ["N", 0.8333, 0.6667, 0.5151], ["N", 0.8333, 0.1667, 0.5151], ["Ga", 0.0, 0.5, 0.4745], ["Ga", 0.1667, 0.8333, 0.4745], ["Ga", 0.0, 0.0, 0.4745], ["Ga", 0.1667, 0.3333, 0.4745], ["Ga", 0.3333, 0.6667, 0.4745], ["Ga", 0.3333, 0.1667, 0.4745], ["Ga", 0.5, 0.5, 0.4745], ["Ga", 0.6667, 0.8333, 0.4745], ["Ga", 0.5, 0.0, 0.4745], ["Ga", 0.6667, 0.3333, 0.4745], ["Ga", 0.8333, 0.6667, 0.4745], ["Ga", 0.8333, 0.1667, 0.4745], ["N", 0.1667, 0.6667, 0.4612], ["N", 0.3333, 1.0, 0.4612], ["N", 0.1667, 0.1667, 0.4612], ["N", 0.3333, 0.5, 0.4612], ["N", 0.5, 0.8333, 0.4612], ["N", 0.5, 0.3333, 0.4612], ["N", 0.6667, 0.6667, 0.4612], ["N", 0.8333, 1.0, 0.4612], ["N", 0.6667, 0.1667, 0.4612], ["N", 0.8333, 0.5, 0.4612], ["N", 0.0, 0.8333, 0.4612], ["N", 1.0, 0.3333, 0.4612], ["Ga", 0.1667, 0.6667, 0.4206], ["Ga", 0.3333, 1.0, 0.4206], ["Ga", 0.1667, 0.1667, 0.4206], ["Ga", 0.3333, 0.5, 0.4206], ["Ga", 0.5, 0.8333, 0.4206], ["Ga", 0.5, 0.3333, 0.4206], ["Ga", 0.6667, 0.6667, 0.4206], ["Ga", 0.8333, 1.0, 0.4206], ["Ga", 0.6667, 0.1667, 0.4206], ["Ga", 0.8333, 0.5, 0.4206], ["Ga", 0.0, 0.8333, 0.4206], ["Ga", 1.0, 0.3333, 0.4206], ["N", 0.0, 0.5, 0.4073], ["N", 0.1667, 0.8333, 0.4073], ["N", 0.0, 0.0, 0.4073], ["N", 0.1667, 0.3333, 0.4073], ["N", 0.3333, 0.6667, 0.4073], ["N", 0.3333, 0.1667, 0.4073], ["N", 0.5, 0.5, 0.4073], ["N", 0.6667, 0.8333, 0.4073], ["N", 0.5, 0.0, 0.4073], ["N", 0.6667, 0.3333, 0.4073], ["N", 0.8333, 0.6667, 0.4073], ["N", 0.8333, 0.1667, 0.4073], ["Ga", 0.0, 0.5, 0.3667], ["Ga", 0.1667, 0.8333, 0.3667], ["Ga", 0.0, 0.0, 0.3667], ["Ga", 0.1667, 0.3333, 0.3667], ["Ga", 0.3333, 0.6667, 0.3667], ["Ga", 0.3333, 0.1667, 0.3667], ["Ga", 0.5, 0.5, 0.3667], ["Ga", 0.6667, 0.8333, 0.3667], ["Ga", 0.5, 0.0, 0.3667], ["Ga", 0.6667, 0.3333, 0.3667], ["Ga", 0.8333, 0.6667, 0.3667], ["Ga", 0.8333, 0.1667, 0.3667], ["N", 0.1667, 0.6667, 0.3534], ["N", 0.3333, 1.0, 0.3534], ["N", 0.1667, 0.1667, 0.3534], ["N", 0.3333, 0.5, 0.3534], ["N", 0.5, 0.8333, 0.3534], ["N", 0.5, 0.3333, 0.3534], ["N", 0.6667, 0.6667, 0.3534], ["N", 0.8333, 1.0, 0.3534], ["N", 0.6667, 0.1667, 0.3534], ["N", 0.8333, 0.5, 0.3534], ["N", 0.0, 0.8333, 0.3534], ["N", 1.0, 0.3333, 0.3534], ["H", 0.3333, 1.0, 0.3322], ["H", 0.1667, 0.1667, 0.3322], ["H", 0.3333, 0.5, 0.3322], ["H", 0.5, 0.8333, 0.3322], ["H", 0.6667, 0.6667, 0.3322], ["H", 0.6667, 0.1667, 0.3322], ["H", 0.8333, 0.5, 0.3322], ["H", 0.0, 0.8333, 0.3322], ["H", 1.0, 0.3333, 0.3322], ["Ga", 0.0, 0.5004, 0.9999], ["Ga", 0.161, 0.8338, 0.001], ["Ga", 0.9924, 0.0047, 0.9998], ["Ga", 0.1727, 0.3372, 0.9996], ["Ga", 0.3327, 0.6683, 0.0003], ["Ga", 0.3272, 0.1608, 0.9995], ["Ga", 0.4978, 0.4996, 0.0022], ["Ga", 0.6658, 0.833, 0.001], ["Ga", 0.4946, 0.9963, 0.0007], ["Ga", 0.6616, 0.3313, 0.9997], ["Ga", 0.8311, 0.6641, 0.0019], ["Ga", 0.8305, 0.1704, 0.0003], ["N", 0.1639, 0.6676, 0.0131], ["N", 0.3284, 0.9972, 0.0143], ["N", 0.1639, 0.1664, 0.0128], ["N", 0.334, 0.5025, 0.0146], ["N", 0.4998, 0.8327, 0.0137], ["N", 0.4933, 0.3298, 0.0129], ["N", 0.6656, 0.6645, 0.0144], ["N", 0.8292, 0.004, 0.0135], ["N", 0.6618, 0.1655, 0.0133], ["N", 0.8311, 0.4967, 0.0133], ["N", 0.9928, 0.8365, 0.0136], ["N", 0.0032, 0.3357, 0.0126], ["Ga", 0.1665, 0.6668, 0.0537], ["Ga", 0.3329, 0.9998, 0.0542], ["Ga", 0.1667, 0.1668, 0.0535], ["Ga", 0.3332, 0.5003, 0.0543], ["Ga", 0.5, 0.8332, 0.0539], ["Ga", 0.4989, 0.3323, 0.0537], ["Ga", 0.6666, 0.6665, 0.0545], ["Ga", 0.8333, 0.0007, 0.0539], ["Ga", 0.666, 0.1663, 0.0538], ["Ga", 0.8331, 0.4991, 0.054], ["Ga", 0.9993, 0.8343, 0.054], ["Ga", 0.001, 0.3338, 0.0535], ["N", 0.0, 0.5, 0.0672], ["N", 0.1667, 0.8333, 0.0672], ["N", 0.0, 0.0, 0.0672], ["N", 0.1667, 0.3333, 0.0672], ["N", 0.3333, 0.6667, 0.0672], ["N", 0.3333, 0.1667, 0.0672], ["N", 0.5, 0.5, 0.0672], ["N", 0.6667, 0.8333, 0.0672], ["N", 0.5, 0.0, 0.0672], ["N", 0.6667, 0.3333, 0.0672], ["N", 0.8333, 0.6667, 0.0672], ["N", 0.8333, 0.1667, 0.0672], ["Ga", 0.0, 0.5, 0.1078], ["Ga", 0.1667, 0.8333, 0.1078], ["Ga", 0.0, 0.0, 0.1078], ["Ga", 0.1667, 0.3333, 0.1078], ["Ga", 0.3333, 0.6667, 0.1078], ["Ga", 0.3333, 0.1667, 0.1078], ["Ga", 0.5, 0.5, 0.1078], ["Ga", 0.6667, 0.8333, 0.1078], ["Ga", 0.5, 0.0, 0.1078], ["Ga", 0.6667, 0.3333, 0.1078], ["Ga", 0.8333, 0.6667, 0.1078], ["Ga", 0.8333, 0.1667, 0.1078], ["N", 0.1667, 0.6667, 0.1211], ["N", 0.3333, 1.0, 0.1211], ["N", 0.1667, 0.1667, 0.1211], ["N", 0.3333, 0.5, 0.1211], ["N", 0.5, 0.8333, 0.1211], ["N", 0.5, 0.3333, 0.1211], ["N", 0.6667, 0.6667, 0.1211], ["N", 0.8333, 1.0, 0.1211], ["N", 0.6667, 0.1667, 0.1211], ["N", 0.8333, 0.5, 0.1211], ["N", 0.0, 0.8333, 0.1211], ["N", 1.0, 0.3333, 0.1211], ["Ga", 0.1667, 0.6667, 0.1617], ["Ga", 0.3333, 1.0, 0.1617], ["Ga", 0.1667, 0.1667, 0.1617], ["Ga", 0.3333, 0.5, 0.1617], ["Ga", 0.5, 0.8333, 0.1617], ["Ga", 0.5, 0.3333, 0.1617], ["Ga", 0.6667, 0.6667, 0.1617], ["Ga", 0.8333, 1.0, 0.1617], ["Ga", 0.6667, 0.1667, 0.1617], ["Ga", 0.8333, 0.5, 0.1617], ["Ga", 0.0, 0.8333, 0.1617], ["Ga", 1.0, 0.3333, 0.1617], ["N", 0.0, 0.5, 0.175], ["N", 0.1667, 0.8333, 0.175], ["N", 0.0, 0.0, 0.175], ["N", 0.1667, 0.3333, 0.175], ["N", 0.3333, 0.6667, 0.175], ["N", 0.3333, 0.1667, 0.175], ["N", 0.5, 0.5, 0.175], ["N", 0.6667, 0.8333, 0.175], ["N", 0.5, 0.0, 0.175], ["N", 0.6667, 0.3333, 0.175], ["N", 0.8333, 0.6667, 0.175], ["N", 0.8333, 0.1667, 0.175], ["Ga", 0.0, 0.5, 0.2156], ["Ga", 0.1667, 0.8333, 0.2156], ["Ga", 0.0, 0.0, 0.2156], ["Ga", 0.1667, 0.3333, 0.2156], ["Ga", 0.3333, 0.6667, 0.2156], ["Ga", 0.3333, 0.1667, 0.2156], ["Ga", 0.5, 0.5, 0.2156], ["Ga", 0.6667, 0.8333, 0.2156], ["Ga", 0.5, 0.0, 0.2156], ["Ga", 0.6667, 0.3333, 0.2156], ["Ga", 0.8333, 0.6667, 0.2156], ["Ga", 0.8333, 0.1667, 0.2156], ["N", 0.1667, 0.6667, 0.2289], ["N", 0.3333, 1.0, 0.2289], ["N", 0.1667, 0.1667, 0.2289], ["N", 0.3333, 0.5, 0.2289], ["N", 0.5, 0.8333, 0.2289], ["N", 0.5, 0.3333, 0.2289], ["N", 0.6667, 0.6667, 0.2289], ["N", 0.8333, 1.0, 0.2289], ["N", 0.6667, 0.1667, 0.2289], ["N", 0.8333, 0.5, 0.2289], ["N", 0.0, 0.8333, 0.2289], ["N", 1.0, 0.3333, 0.2289], ["H", 0.3333, 1.0, 0.2501], ["H", 0.1667, 0.1667, 0.2501], ["H", 0.3333, 0.5, 0.2501], ["H", 0.5, 0.8333, 0.2501], ["H", 0.6667, 0.6667, 0.2501], ["H", 0.6667, 0.1667, 0.2501], ["H", 0.8333, 0.5, 0.2501], ["H", 0.0, 0.8333, 0.2501], ["H", 1.0, 0.3333, 0.2501], ["O", 0.1717, 0.8773, 0.6215], ["O", 0.8147, 0.1026, 0.7977], ["O", 0.3361, 0.7166, 0.763], ["O", 0.7914, 0.3611, 0.7214], ["O", 0.6989, 0.6356, 0.8187], ["O", 0.2152, 0.3217, 0.7228], ["Al", 0.7295, 0.9391, 0.875], ["O", 0.3357, 0.0423, 0.6672], ["O", 0.395, 0.0036, 0.7707], ["O", 0.016, 0.0561, 0.8352], ["O", 0.0102, 0.2772, 0.9215], ["Ge", 0.8919, 0.5082, 0.7422], ["O", 0.6853, 0.3977, 0.6162], ["O", 0.7359, 0.0894, 0.7402], ["O", 0.1838, 0.4989, 0.656], ["O", 0.8003, 0.834, 0.8638], ["O", 0.304, 0.654, 0.706], ["O", 0.5248, 0.1385, 0.9178], ["O", 0.4545, 0.9577, 0.9639], ["Ge", 0.3146, 0.0111, 0.7412], ["O", 0.4668, 0.9542, 0.6192], ["Al", 0.2942, 0.1745, 0.6548], ["O", 0.1242, 0.6716, 0.8585], ["O", 0.4671, 0.6548, 0.6608], ["O", 0.1882, 0.8354, 0.7252], ["O", 0.1219, 0.9204, 0.8726], ["O", 0.0034, 0.7926, 0.8253], ["O", 0.0972, 0.5878, 0.8027], ["O", 0.0623, 0.6534, 0.9144], ["Ge", 0.6775, 0.6725, 0.9498], ["Al", 0.8495, 0.5088, 0.6344], ["O", 0.2767, 0.0504, 0.8233], ["Al", 0.9391, 0.151, 0.828], ["O", 0.2551, 0.9654, 0.9192], ["Ge", 0.5471, 0.6696, 0.8041], ["Al", 0.2326, 0.6892, 0.7354], ["O", 0.124, 0.0963, 0.9169], ["Al", 0.8258, 0.0006, 0.6334], ["O", 0.808, 0.6316, 0.962], ["O", 0.1074, 0.8194, 0.9643], ["Al", 0.2229, 0.6483, 0.6747], ["Al", 0.4793, 0.6885, 0.6982], ["O", 0.5762, 0.5942, 0.774], ["O", 0.7967, 0.4579, 0.6676], ["Al", 0.8468, 0.8027, 0.898], ["O", 0.8777, 0.6747, 0.8764], ["Ge", 0.6399, 0.3116, 0.9273], ["O", 0.219, 0.087, 0.7538], ["Al", 0.9597, 0.4126, 0.8062], ["O", 0.7, 0.8247, 0.9642], ["Ge", 0.3979, 0.0429, 0.9426], ["O", 0.4894, 0.5431, 0.7093], ["Al", 0.1217, 0.7237, 0.8252], ["O", 0.3335, 0.2271, 0.8787], ["O", 0.5611, 0.8136, 0.8823], ["O", 0.896, 0.679, 0.6221], ["Al", 0.6123, 0.025, 0.714], ["O", 0.5804, 0.4106, 0.9109], ["O", 0.4531, 0.0416, 0.7179], ["O", 0.621, 0.3099, 0.963], ["O", 0.3073, 0.3462, 0.6662], ["O", 0.8451, 0.9807, 0.9063], ["O", 0.372, 0.6481, 0.6153], ["Al", 0.2858, 0.6685, 0.7964], ["O", 0.0023, 0.0292, 0.9607], ["Al", 0.665, 0.0135, 0.8183], ["O", 0.0189, 0.1751, 0.7624], ["Ge", 0.3675, 0.3727, 0.7034], ["Al", 0.0168, 0.8641, 0.6378], ["O", 0.0761, 0.6618, 0.6779], ["O", 0.1125, 0.0595, 0.654], ["O", 0.9684, 0.4603, 0.6199], ["Ge", 0.0572, 0.728, 0.8836], ["Ge", 0.6365, 0.289, 0.8254], ["O", 0.8362, 0.1913, 0.9625], ["Al", 0.0236, 0.3505, 0.6394], ["O", 0.5637, 0.3496, 0.7998], ["O", 0.2191, 0.3554, 0.9623], ["O", 0.9278, 0.9323, 0.6165], ["O", 0.563, 0.1004, 0.818], ["Al", 0.5171, 0.6463, 0.8919], ["O", 0.9328, 0.3021, 0.6714], ["Al", 0.3284, 0.9312, 0.6412], ["Ge", 0.3402, 0.5157, 0.9477], ["Ge", 0.8636, 0.1807, 0.7639], ["O", 0.9741, 0.8273, 0.6754], ["O", 0.3249, 0.6489, 0.9629], ["O", 0.0242, 0.3255, 0.8244], ["Ge", 0.0275, 0.747, 0.7014], ["O", 0.6771, 0.6889, 0.9139], ["O", 0.8889, 0.1739, 0.6198], ["Al", 0.9818, 0.9965, 0.6809], ["O", 0.3007, 0.8197, 0.8146], ["Al", 0.526, 0.3543, 0.6315], ["O", 0.064, 0.5571, 0.7387], ["O", 0.7697, 0.0647, 0.849], ["Al", 0.3763, 0.9987, 0.806], ["O", 0.5209, 0.5299, 0.8673], ["O", 0.2964, 0.1036, 0.9622], ["O", 0.6464, 0.1606, 0.6865], ["Al", 0.1127, 0.9778, 0.836], ["O", 0.6557, 0.8739, 0.6206], ["O", 0.9636, 0.8184, 0.9246], ["Ge", 0.4986, 0.37, 0.8774], ["O", 0.5037, 0.2926, 0.664], ["O", 0.6079, 0.8426, 0.8103], ["O", 0.3451, 0.7996, 0.6572], ["Al", 0.9819, 0.6768, 0.9434], ["Al", 0.4812, 0.1648, 0.6894], ["O", 0.8222, 0.5457, 0.7724], ["O", 0.8102, 0.3614, 0.9173], ["O", 0.3671, 0.1986, 0.6195], ["Al", 0.2295, 0.0688, 0.8931], ["Ge", 0.334, 0.4955, 0.6407], ["O", 0.5768, 0.8644, 0.703], ["Ge", 0.9783, 0.1071, 0.9283], ["O", 0.9798, 0.5013, 0.9606], ["O", 0.3967, 0.2346, 0.7108], ["O", 0.8132, 0.3993, 0.8236], ["Ge", 0.9163, 0.3391, 0.9412], ["O", 0.3762, 0.5395, 0.9134], ["O", 0.0223, 0.0241, 0.7148], ["O", 0.4765, 0.4787, 0.6209], ["O", 0.1756, 0.3544, 0.6195], ["O", 0.8889, 0.6503, 0.7229], ["Al", 0.4817, 0.7964, 0.6368], ["Al", 0.1158, 0.9659, 0.9433], ["Ge", 0.6724, 0.5213, 0.7881], ["O", 0.5927, 0.3072, 0.8588], ["O", 0.8361, 0.9889, 0.6679], ["O", 0.3727, 0.5881, 0.8116], ["Ge", 0.1219, 0.1549, 0.7378], ["Al", 0.8379, 0.7261, 0.8431], ["O", 0.8949, 0.3493, 0.7717], ["Ge", 0.8056, 0.3279, 0.6861], ["O", 0.5107, 0.5336, 0.9625]]}, "structure_after_r2scan": {"lattice_angstrom": [[9.567, 5.524, 0.0], [-9.567, 5.524, 0.0], [0.0, 0.0, 48.184]], "sites_fractional": [["Ga", 0.0022, 0.4992, 0.5818], ["Ga", 0.1705, 0.8395, 0.5827], ["Ga", 0.9945, 0.9968, 0.581], ["Ga", 0.1693, 0.3345, 0.5817], ["Ga", 0.3364, 0.6646, 0.5796], ["Ga", 0.3354, 0.1696, 0.5819], ["Ga", 0.4987, 0.5031, 0.5819], ["Ga", 0.666, 0.838, 0.5831], ["Ga", 0.5006, 0.9986, 0.5825], ["Ga", 0.6729, 0.3416, 0.5793], ["Ga", 0.8426, 0.6726, 0.5838], ["Ga", 0.8419, 0.1725, 0.583], ["N", 0.1688, 0.67, 0.5702], ["N", 0.3367, 0.0037, 0.5689], ["N", 0.165, 0.1644, 0.5697], ["N", 0.3341, 0.4971, 0.567], ["N", 0.5019, 0.8349, 0.5677], ["N", 0.502, 0.3373, 0.5681], ["N", 0.6716, 0.6708, 0.5714], ["N", 0.8312, 0.0023, 0.5683], ["N", 0.6705, 0.1694, 0.5706], ["N", 0.8411, 0.5075, 0.5679], ["N", 0.0045, 0.8354, 0.5683], ["N", 0.0042, 0.3361, 0.5681], ["Ga", 0.1665, 0.6673, 0.5288], ["Ga", 0.3338, 0.0004, 0.5286], ["Ga", 0.1664, 0.1664, 0.5287], ["Ga", 0.3334, 0.499, 0.5275], ["Ga", 0.501, 0.834, 0.528], ["Ga", 0.4997, 0.3339, 0.5281], ["Ga", 0.6678, 0.6676, 0.5295], ["Ga", 0.8325, 0.0002, 0.5283], ["Ga", 0.6673, 0.1663, 0.529], ["Ga", 0.8351, 0.5021, 0.528], ["Ga", 0.0005, 0.8332, 0.5283], ["Ga", 0.0004, 0.3335, 0.5282], ["N", 0.0, 0.5, 0.5151], ["N", 0.1667, 0.8333, 0.5151], ["N", 0.0, 0.0, 0.5151], ["N", 0.1667, 0.3333, 0.5151], ["N", 0.3333, 0.6667, 0.5151], ["N", 0.3333, 0.1667, 0.5151], ["N", 0.5, 0.5, 0.5151], ["N", 0.6667, 0.8333, 0.5151], ["N", 0.5, 0.0, 0.5151], ["N", 0.6667, 0.3333, 0.5151], ["N", 0.8333, 0.6667, 0.5151], ["N", 0.8333, 0.1667, 0.5151], ["Ga", 0.0, 0.5, 0.4745], ["Ga", 0.1667, 0.8333, 0.4745], ["Ga", 0.0, 0.0, 0.4745], ["Ga", 0.1667, 0.3333, 0.4745], ["Ga", 0.3333, 0.6667, 0.4745], ["Ga", 0.3333, 0.1667, 0.4745], ["Ga", 0.5, 0.5, 0.4745], ["Ga", 0.6667, 0.8333, 0.4745], ["Ga", 0.5, 0.0, 0.4745], ["Ga", 0.6667, 0.3333, 0.4745], ["Ga", 0.8333, 0.6667, 0.4745], ["Ga", 0.8333, 0.1667, 0.4745], ["N", 0.1667, 0.6667, 0.4612], ["N", 0.3333, 1.0, 0.4612], ["N", 0.1667, 0.1667, 0.4612], ["N", 0.3333, 0.5, 0.4612], ["N", 0.5, 0.8333, 0.4612], ["N", 0.5, 0.3333, 0.4612], ["N", 0.6667, 0.6667, 0.4612], ["N", 0.8333, 1.0, 0.4612], ["N", 0.6667, 0.1667, 0.4612], ["N", 0.8333, 0.5, 0.4612], ["N", 0.0, 0.8333, 0.4612], ["N", 1.0, 0.3333, 0.4612], ["Ga", 0.1667, 0.6667, 0.4206], ["Ga", 0.3333, 1.0, 0.4206], ["Ga", 0.1667, 0.1667, 0.4206], ["Ga", 0.3333, 0.5, 0.4206], ["Ga", 0.5, 0.8333, 0.4206], ["Ga", 0.5, 0.3333, 0.4206], ["Ga", 0.6667, 0.6667, 0.4206], ["Ga", 0.8333, 1.0, 0.4206], ["Ga", 0.6667, 0.1667, 0.4206], ["Ga", 0.8333, 0.5, 0.4206], ["Ga", 0.0, 0.8333, 0.4206], ["Ga", 1.0, 0.3333, 0.4206], ["N", 0.0, 0.5, 0.4073], ["N", 0.1667, 0.8333, 0.4073], ["N", 0.0, 0.0, 0.4073], ["N", 0.1667, 0.3333, 0.4073], ["N", 0.3333, 0.6667, 0.4073], ["N", 0.3333, 0.1667, 0.4073], ["N", 0.5, 0.5, 0.4073], ["N", 0.6667, 0.8333, 0.4073], ["N", 0.5, 0.0, 0.4073], ["N", 0.6667, 0.3333, 0.4073], ["N", 0.8333, 0.6667, 0.4073], ["N", 0.8333, 0.1667, 0.4073], ["Ga", 0.0, 0.5, 0.3667], ["Ga", 0.1667, 0.8333, 0.3667], ["Ga", 0.0, 0.0, 0.3667], ["Ga", 0.1667, 0.3333, 0.3667], ["Ga", 0.3333, 0.6667, 0.3667], ["Ga", 0.3333, 0.1667, 0.3667], ["Ga", 0.5, 0.5, 0.3667], ["Ga", 0.6667, 0.8333, 0.3667], ["Ga", 0.5, 0.0, 0.3667], ["Ga", 0.6667, 0.3333, 0.3667], ["Ga", 0.8333, 0.6667, 0.3667], ["Ga", 0.8333, 0.1667, 0.3667], ["N", 0.1667, 0.6667, 0.3534], ["N", 0.3333, 1.0, 0.3534], ["N", 0.1667, 0.1667, 0.3534], ["N", 0.3333, 0.5, 0.3534], ["N", 0.5, 0.8333, 0.3534], ["N", 0.5, 0.3333, 0.3534], ["N", 0.6667, 0.6667, 0.3534], ["N", 0.8333, 1.0, 0.3534], ["N", 0.6667, 0.1667, 0.3534], ["N", 0.8333, 0.5, 0.3534], ["N", 0.0, 0.8333, 0.3534], ["N", 1.0, 0.3333, 0.3534], ["H", 0.3333, 1.0, 0.3322], ["H", 0.1667, 0.1667, 0.3322], ["H", 0.3333, 0.5, 0.3322], ["H", 0.5, 0.8333, 0.3322], ["H", 0.6667, 0.6667, 0.3322], ["H", 0.6667, 0.1667, 0.3322], ["H", 0.8333, 0.5, 0.3322], ["H", 0.0, 0.8333, 0.3322], ["H", 1.0, 0.3333, 0.3322], ["Ga", 0.9998, 0.4975, 0.0001], ["Ga", 0.1616, 0.8317, 0.0012], ["Ga", 0.9933, 0.0027, 0.9994], ["Ga", 0.1727, 0.3353, 0.9996], ["Ga", 0.333, 0.6666, 1.0], ["Ga", 0.3278, 0.1588, 0.9991], ["Ga", 0.498, 0.4981, 0.0022], ["Ga", 0.6664, 0.8312, 0.0006], ["Ga", 0.4949, 0.9944, 0.001], ["Ga", 0.6617, 0.3294, 0.9996], ["Ga", 0.8316, 0.6623, 0.0019], ["Ga", 0.8303, 0.1686, 0.0005], ["N", 0.1643, 0.6654, 0.0131], ["N", 0.3287, 0.9958, 0.0144], ["N", 0.1645, 0.1645, 0.0127], ["N", 0.3343, 0.5009, 0.0145], ["N", 0.5005, 0.8306, 0.0136], ["N", 0.4936, 0.3282, 0.0128], ["N", 0.6661, 0.6631, 0.0144], ["N", 0.8299, 0.0019, 0.0133], ["N", 0.6618, 0.164, 0.0135], ["N", 0.8314, 0.4948, 0.0134], ["N", 0.9934, 0.8351, 0.0136], ["N", 0.0033, 0.3335, 0.0128], ["Ga", 0.1666, 0.6665, 0.0537], ["Ga", 0.3328, 0.9998, 0.0542], ["Ga", 0.1667, 0.1665, 0.0533], ["Ga", 0.3332, 0.5002, 0.0543], ["Ga", 0.5001, 0.8328, 0.0539], ["Ga", 0.4987, 0.332, 0.0536], ["Ga", 0.6667, 0.6665, 0.0544], ["Ga", 0.8332, 0.0004, 0.0538], ["Ga", 0.6659, 0.1662, 0.0538], ["Ga", 0.833, 0.4989, 0.0539], ["Ga", 0.9991, 0.8343, 0.054], ["Ga", 0.0011, 0.3336, 0.0535], ["N", 0.0, 0.5, 0.0672], ["N", 0.1667, 0.8333, 0.0672], ["N", 0.0, 0.0, 0.0672], ["N", 0.1667, 0.3333, 0.0672], ["N", 0.3333, 0.6667, 0.0672], ["N", 0.3333, 0.1667, 0.0672], ["N", 0.5, 0.5, 0.0672], ["N", 0.6667, 0.8333, 0.0672], ["N", 0.5, 0.0, 0.0672], ["N", 0.6667, 0.3333, 0.0672], ["N", 0.8333, 0.6667, 0.0672], ["N", 0.8333, 0.1667, 0.0672], ["Ga", 0.0, 0.5, 0.1078], ["Ga", 0.1667, 0.8333, 0.1078], ["Ga", 0.0, 0.0, 0.1078], ["Ga", 0.1667, 0.3333, 0.1078], ["Ga", 0.3333, 0.6667, 0.1078], ["Ga", 0.3333, 0.1667, 0.1078], ["Ga", 0.5, 0.5, 0.1078], ["Ga", 0.6667, 0.8333, 0.1078], ["Ga", 0.5, 0.0, 0.1078], ["Ga", 0.6667, 0.3333, 0.1078], ["Ga", 0.8333, 0.6667, 0.1078], ["Ga", 0.8333, 0.1667, 0.1078], ["N", 0.1667, 0.6667, 0.1211], ["N", 0.3333, 1.0, 0.1211], ["N", 0.1667, 0.1667, 0.1211], ["N", 0.3333, 0.5, 0.1211], ["N", 0.5, 0.8333, 0.1211], ["N", 0.5, 0.3333, 0.1211], ["N", 0.6667, 0.6667, 0.1211], ["N", 0.8333, 1.0, 0.1211], ["N", 0.6667, 0.1667, 0.1211], ["N", 0.8333, 0.5, 0.1211], ["N", 0.0, 0.8333, 0.1211], ["N", 1.0, 0.3333, 0.1211], ["Ga", 0.1667, 0.6667, 0.1617], ["Ga", 0.3333, 1.0, 0.1617], ["Ga", 0.1667, 0.1667, 0.1617], ["Ga", 0.3333, 0.5, 0.1617], ["Ga", 0.5, 0.8333, 0.1617], ["Ga", 0.5, 0.3333, 0.1617], ["Ga", 0.6667, 0.6667, 0.1617], ["Ga", 0.8333, 1.0, 0.1617], ["Ga", 0.6667, 0.1667, 0.1617], ["Ga", 0.8333, 0.5, 0.1617], ["Ga", 0.0, 0.8333, 0.1617], ["Ga", 1.0, 0.3333, 0.1617], ["N", 0.0, 0.5, 0.175], ["N", 0.1667, 0.8333, 0.175], ["N", 0.0, 0.0, 0.175], ["N", 0.1667, 0.3333, 0.175], ["N", 0.3333, 0.6667, 0.175], ["N", 0.3333, 0.1667, 0.175], ["N", 0.5, 0.5, 0.175], ["N", 0.6667, 0.8333, 0.175], ["N", 0.5, 0.0, 0.175], ["N", 0.6667, 0.3333, 0.175], ["N", 0.8333, 0.6667, 0.175], ["N", 0.8333, 0.1667, 0.175], ["Ga", 0.0, 0.5, 0.2156], ["Ga", 0.1667, 0.8333, 0.2156], ["Ga", 0.0, 0.0, 0.2156], ["Ga", 0.1667, 0.3333, 0.2156], ["Ga", 0.3333, 0.6667, 0.2156], ["Ga", 0.3333, 0.1667, 0.2156], ["Ga", 0.5, 0.5, 0.2156], ["Ga", 0.6667, 0.8333, 0.2156], ["Ga", 0.5, 0.0, 0.2156], ["Ga", 0.6667, 0.3333, 0.2156], ["Ga", 0.8333, 0.6667, 0.2156], ["Ga", 0.8333, 0.1667, 0.2156], ["N", 0.1667, 0.6667, 0.2289], ["N", 0.3333, 1.0, 0.2289], ["N", 0.1667, 0.1667, 0.2289], ["N", 0.3333, 0.5, 0.2289], ["N", 0.5, 0.8333, 0.2289], ["N", 0.5, 0.3333, 0.2289], ["N", 0.6667, 0.6667, 0.2289], ["N", 0.8333, 1.0, 0.2289], ["N", 0.6667, 0.1667, 0.2289], ["N", 0.8333, 0.5, 0.2289], ["N", 0.0, 0.8333, 0.2289], ["N", 1.0, 0.3333, 0.2289], ["H", 0.3333, 1.0, 0.2501], ["H", 0.1667, 0.1667, 0.2501], ["H", 0.3333, 0.5, 0.2501], ["H", 0.5, 0.8333, 0.2501], ["H", 0.6667, 0.6667, 0.2501], ["H", 0.6667, 0.1667, 0.2501], ["H", 0.8333, 0.5, 0.2501], ["H", 0.0, 0.8333, 0.2501], ["H", 1.0, 0.3333, 0.2501], ["O", 0.1743, 0.8764, 0.6214], ["O", 0.8136, 0.0729, 0.7963], ["O", 0.3321, 0.6881, 0.7631], ["O", 0.786, 0.3659, 0.7209], ["O", 0.7014, 0.612, 0.8194], ["O", 0.2164, 0.3153, 0.7238], ["Al", 0.7299, 0.9199, 0.8743], ["O", 0.338, 0.0412, 0.6677], ["O", 0.3959, 0.9742, 0.771], ["O", 0.0116, 0.0222, 0.8331], ["O", 0.0067, 0.2648, 0.9216], ["Ge", 0.8913, 0.5169, 0.74], ["O", 0.6874, 0.3993, 0.616], ["O", 0.7466, 0.084, 0.7378], ["O", 0.1846, 0.499, 0.656], ["O", 0.7983, 0.8116, 0.8637], ["O", 0.3037, 0.6487, 0.7058], ["O", 0.5299, 0.1282, 0.9184], ["O", 0.4532, 0.9502, 0.9646], ["Ge", 0.3227, 0.9996, 0.7422], ["O", 0.4679, 0.9536, 0.6194], ["Al", 0.2996, 0.1755, 0.655], ["O", 0.1298, 0.6516, 0.8599], ["O", 0.4679, 0.6522, 0.6608], ["O", 0.1951, 0.8299, 0.7255], ["O", 0.1242, 0.9022, 0.8725], ["O", 0.0067, 0.766, 0.8258], ["O", 0.1006, 0.5615, 0.8038], ["O", 0.0658, 0.6431, 0.9155], ["Ge", 0.6775, 0.6662, 0.9497], ["Al", 0.8513, 0.5102, 0.6343], ["O", 0.2794, 0.0254, 0.8229], ["Al", 0.9395, 0.122, 0.8263], ["O", 0.2563, 0.9559, 0.9194], ["Ge", 0.5466, 0.6433, 0.8051], ["Al", 0.2312, 0.6754, 0.736], ["O", 0.1247, 0.0857, 0.9159], ["Al", 0.8293, 0.0024, 0.6343], ["O", 0.8085, 0.6268, 0.9623], ["O", 0.1071, 0.8128, 0.9647], ["Al", 0.2226, 0.647, 0.6748], ["Al", 0.48, 0.6873, 0.698], ["O", 0.574, 0.5673, 0.7749], ["O", 0.7962, 0.4588, 0.6673], ["Al", 0.8477, 0.7851, 0.8978], ["O", 0.8814, 0.6575, 0.877], ["Ge", 0.6397, 0.3033, 0.9274], ["O", 0.2396, 0.0869, 0.755], ["Al", 0.9655, 0.3851, 0.806], ["O", 0.6992, 0.8189, 0.9637], ["Ge", 0.3988, 0.0347, 0.9427], ["O", 0.4912, 0.544, 0.71], ["Al", 0.1249, 0.6968, 0.8261], ["O", 0.3352, 0.2078, 0.877], ["O", 0.5606, 0.7982, 0.8815], ["O", 0.8983, 0.6798, 0.6216], ["Al", 0.6182, 0.025, 0.7129], ["O", 0.5729, 0.3938, 0.9103], ["O", 0.4616, 0.045, 0.7185], ["O", 0.6195, 0.3057, 0.963], ["O", 0.3098, 0.347, 0.6664], ["O", 0.8465, 0.9665, 0.9054], ["O", 0.3748, 0.6488, 0.6154], ["Al", 0.2867, 0.6422, 0.7966], ["O", 0.0031, 0.0216, 0.9601], ["Al", 0.6664, 0.989, 0.8175], ["O", 0.018, 0.142, 0.762], ["Ge", 0.3693, 0.3736, 0.7037], ["Al", 0.0191, 0.8642, 0.6373], ["O", 0.0764, 0.6611, 0.6784], ["O", 0.1186, 0.0612, 0.6531], ["O", 0.9697, 0.4611, 0.6198], ["Ge", 0.0616, 0.7119, 0.8839], ["Ge", 0.6425, 0.2666, 0.8256], ["O", 0.8321, 0.1872, 0.9629], ["Al", 0.025, 0.3517, 0.6396], ["O", 0.5697, 0.3252, 0.7996], ["O", 0.2171, 0.3515, 0.9623], ["O", 0.9293, 0.9334, 0.6167], ["O", 0.5652, 0.0773, 0.8183], ["Al", 0.5157, 0.6311, 0.8911], ["O", 0.9352, 0.3064, 0.6716], ["Al", 0.3303, 0.9307, 0.6416], ["Ge", 0.3403, 0.5104, 0.9476], ["Ge", 0.8693, 0.1608, 0.7633], ["O", 0.9781, 0.8278, 0.6744], ["O", 0.3277, 0.6454, 0.9627], ["O", 0.0289, 0.2964, 0.824], ["Ge", 0.0365, 0.7559, 0.7012], ["O", 0.6773, 0.6754, 0.9137], ["O", 0.8898, 0.1744, 0.6202], ["Al", 0.9933, 0.9998, 0.6806], ["O", 0.3035, 0.7937, 0.8152], ["Al", 0.5281, 0.3547, 0.6314], ["O", 0.0591, 0.5516, 0.738], ["O", 0.7728, 0.0427, 0.8478], ["Al", 0.3791, 0.9724, 0.8064], ["O", 0.5182, 0.5129, 0.8667], ["O", 0.2971, 0.097, 0.9619], ["O", 0.6491, 0.1615, 0.6859], ["Al", 0.1154, 0.9529, 0.8352], ["O", 0.6586, 0.8751, 0.6214], ["O", 0.9647, 0.8081, 0.9247], ["Ge", 0.4988, 0.3533, 0.8762], ["O", 0.505, 0.29, 0.6635], ["O", 0.6055, 0.8166, 0.8101], ["O", 0.345, 0.7978, 0.6574], ["Al", 0.9837, 0.6691, 0.9437], ["Al", 0.4837, 0.1655, 0.6897], ["O", 0.8259, 0.5334, 0.7723], ["O", 0.8112, 0.3569, 0.9176], ["O", 0.3705, 0.1984, 0.6193], ["Al", 0.2288, 0.0537, 0.8925], ["Ge", 0.3348, 0.4945, 0.6409], ["O", 0.5757, 0.8638, 0.701], ["Ge", 0.9781, 0.095, 0.9272], ["O", 0.9802, 0.4947, 0.9609], ["O", 0.4034, 0.2394, 0.7106], ["O", 0.8191, 0.3734, 0.8235], ["Ge", 0.9165, 0.3319, 0.9412], ["O", 0.3758, 0.531, 0.9133], ["O", 0.0541, 0.0184, 0.7134], ["O", 0.4764, 0.4772, 0.6208], ["O", 0.1761, 0.3549, 0.6195], ["O", 0.8954, 0.6638, 0.7228], ["Al", 0.4834, 0.7955, 0.6373], ["Al", 0.1168, 0.9576, 0.943], ["Ge", 0.6738, 0.4984, 0.7887], ["O", 0.6, 0.2956, 0.8585], ["O", 0.848, 0.9969, 0.6688], ["O", 0.3723, 0.5615, 0.8123], ["Ge", 0.1374, 0.1467, 0.7383], ["Al", 0.8416, 0.7065, 0.8434], ["O", 0.9069, 0.327, 0.7718], ["Ge", 0.8063, 0.33, 0.6859], ["O", 0.5106, 0.5285, 0.9626]]}, "definitions": "The barrier for holes is the channel's valence edge less the insulator's, and that for electrons is the insulator's conduction edge less the channel's. By our own rule, the glass's valence edge passes over one filled level for every 20 anions, which in oxides usually puts it 0.2 to 0.7 eV under the highest, and with nitrogen can put it further. Its conduction edge passes over up to as many empty levels that are spread over fewer than ten atoms.", "run_times": ["r²SCAN and HSE06 on the channel's crystal (4 atoms): 11 s on 16 vCPUs (Intel Xeon).", "melt, quench and vibrations of the glass with PET-MAD, 6 runs (116 atoms): 2,377 to 3,209 s each on 4 vCPUs (AMD EPYC).", "r²SCAN relaxation of the glass in the DFT code, 6 runs (116 atoms): 170 to 387 s each on 16 vCPUs (AMD EPYC, Intel Xeon).", "levels of the glass in the DFT code, once with HSE06 and twice with dielectric-dependent PBE0, 6 runs (116 atoms): 204 to 743 s each on 16 vCPUs (AMD EPYC, Intel Xeon).", "melt and quench of the insulator on the channel with PET-MAD, 10 runs (304 atoms): 1,402 to 1,992 s each on 16 vCPUs (AMD EPYC).", "r²SCAN relaxation of the stack in the DFT code, 10 runs (394 atoms): 361 to 663 s each on 16 vCPUs (AMD EPYC, Intel Xeon)."]}